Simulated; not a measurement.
{"formula": "La3ScMg4", "space_group": "P4/mmm", "property": "optical response and colour of a metal", "method": {"name": "r²SCAN", "program": "dft", "known_error": "In our tests on 21 metals, its reflectance near 633 nm missed the measured one by 4 percentage points in the median, but by 19 to 28 in copper, TiN and AuAl₂, and in an earlier test by 38 in VN."}, "notes": ["The spectrum is that of independent particles, without local fields or spin–orbit coupling. The free electrons' damping isn't calculated, but taken as 0.1 eV. The transitions between bands are smeared by 0.1 eV, and their lifetimes, which would smooth peaks and dips, are left out.", "A reflectance is a flat surface's at normal incidence, and the colour is that of its mirror reflection in daylight. They and ε are means over polarisations. The film is free-standing and has that mean ε, and the sunlight is AM1.5G. The sphere is far smaller than the wavelength, and a value for a range is a mean over photon energy.", "These are the figures of the magnetic order that is given, and can change much with that order. The plasma energy and colour can be far off if the moments are false. r²SCAN misplaces the f levels of La, so the transitions from or to them are unreliable.", "The lowest plasmon is taken as the first energy at which ε₁ rises through zero with an ε₂ under 2, or under 5 if that zero is sharp. The strongest peak of energy loss can lie far higher. Over 8 eV ε₁ often grazes zero, so the plasmon can be many eV wide, and another zero could have counted. Its energy hasn't been tested against measurement."], "caution": "The crystal's structure or ground state is in some doubt; see the notes after the results.", "structure": {"cell": {"a": 3.85, "c": 15.857}, "sites": [["La", "1a", 0, 0, 0], ["La", "2g", 0, 0, 0.2634], ["Sc", "1b", 0, 0, 0.5], ["Mg", "2h", 0.5, 0.5, 0.1307], ["Mg", "2h", 0.5, 0.5, 0.3972]], "relaxed_in": "r²SCAN", "starting_structure": "a calculated one from the Alexandria database"}, "values": {"unscreened_plasma_energy_of_free_electrons_eV": 2.53, "least_unscreened_plasma_energy_over_polarisations_eV": 1.8, "polarisation_of_plasmon_and_onset": "across c", "lowest_plasmon_eV": 10.69, "interband_onset_eV": null, "reflectance_percent": {"450 nm": 57, "550 nm": 57, "633 nm": 64, "650 nm": 64}, "permittivity_at_633_nm": {"ε1": -9.4, "ε2": 17}, "interband_ε2": {"0.5 eV": 61, "0.75 eV": 42, "1 eV": 38, "1.25 eV": 34, "1.5 eV": 27, "2 eV": 16, "3 eV": 8.8, "5 eV": 4.3}, "plasmonic_quality_−ε1/ε2_at_633_nm": 0.54, "colour_CIELAB": {"L*": 81, "a*": 5, "b*": 2, "C*": 5}, "sunlight_absorbed_by_an_opaque_piece_percent": 38, "daylight_through_a_10_nm_film_percent": 30, "width_of_hyperbolic_range_eV": 0.0, "absorption_of_a_small_sphere_in_water_um2_per_um3": {"400 to 700 nm": 21, "700 to 1350 nm": 4.8}, "mean_interband_ε2_from_800_to_2500_nm": 39}, "ground_state": {"method": "r²SCAN", "program": "dft", "energy_above_hull_meV_per_atom": 36, "magnetic_order": "ferrimagnetic", "kind_of_order_is_decided_in_this_method": false}, "notes_on_the_results": {"notes": ["The free electrons' plasma energy is 2.53 eV (2.8 across c and 1.8 along c). The plasmon is given for light polarised across c, where the crystal conducts best. That polarisation's ε₁ first rises through zero at 0.73 eV, but with an ε₂ of 39 that is too damped to count as a plasmon. The lowest zero that is sharp, or has little loss, is the plasmon at 10.69 eV.", "Up to 8 eV, the mean ε₂ of the transitions between bands has a local peak of 5.2 at 5.6 eV. For light polarised across c, the ε₂ of the transitions between bands is already over 1 at 0.3 eV, the lowest energy that is looked at, so no onset is given. A clear window, in which it stays under 1 just above the plasmon, is looked for only where the plasmon lies under 5 eV.", "Between 0.5 and 5 eV, a small sphere of it in water absorbs with its most prominent peak at 4.64 eV, where its cross-section for each volume is 112 μm² per μm³ and ε is −2.4 + 3.9i for the polarisation that absorbs most. The sphere's plasmon needs ε₁ near −3.5 and a small ε₂.", "From 4.87 eV to 5.41 eV, ε₁ is negative for one polarisation and positive for another, and that is the widest of several such stretches. But to count as hyperbolic it has to be larger in size than ε₂ in both, and no such range is 0.05 eV wide. Within that stretch it comes nearest at 5.20 eV, where ε is −1.4 + 5.0i across c and 0.59 + 4.2i along c.", "The remaining notes are on the crystal's structure and ground state.", "The magnetic order is undecided, since the lowest states are too close to rank with confidence. DFT often gives a metal weak moments that the real one lacks, so this one's may not be real."]}, "run_times": {"this_property": ["r²SCAN single point with independent-particle optics (8 atoms, 400 k-points, 148 bands, k·p interpolation between the k-points, spin-polarised): 3.9 min on 4 vCPUs (AMD EPYC)."]}}